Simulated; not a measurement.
{"formula": "Mo2OF8", "space_group": "C2/m", "property": "infrared spectrum", "method": {"name": "r²SCAN+U+rVV10 (U = 2.7 eV on Mo), from the harmonic vibrations at Γ and the Born charges, with those charges from Berry phases, and with the electronic permittivity in HSE06", "program": "dft", "known_error": "In our tests of r²SCAN on 200 measured infrared and Raman lines of 41 crystals, half of the frequencies were within 1.6% and nine in ten within 7%, soft ones worst, but no intensity was compared with a measurement; none of those tests was on a magnet."}, "notes": ["In our tests HSE06's electronic permittivity was 5% below the measured one in MnO, and 7 to 25% below PBEsol+U's in four oxides.", "By symmetry, the optical modes are 9Ag + 6Bg, seen in Raman spectra alone; and 6Au + 9Bu, seen in infrared spectra alone.", "Only a few kinds of bond are examined in naming a mode's motion, so it may also stretch others.", "The lines are at their harmonic, transverse frequencies, and a negative one is imaginary. Stability away from Γ wasn't calculated. Intensities are areas, averaged over directions and for a mole of the formula as it's written. A relative one has the largest as 100, and is null where symmetry forbids the line. Brackets give the direction of the field that is absorbed. Only the main shares of the kinetic energy are given.", "The remaining notes are on the crystal's structure and ground state.", "r²SCAN+U+rVV10 can choose the wrong magnetic order, or give one to a crystal that really has none.", "A U can give moments to a compound with one d electron that really has none, as it does the metal SrVO₃, and VO₂, whose ions really pair."], "caution": "Some of these results are doubtful; see the notes after them.", "values": {"infrared_active_lines": 15, "strongest_line_cm-1": null, "as_calculated_for_the_unstable_structure": {"strongest_line_cm-1": 355, "its_intensity_km_per_mol": 2197, "total_intensity_km_per_mol": 7440, "highest_polar_longitudinal_frequency_cm-1": 770, "lines": [{"frequency_cm-1": -165, "symmetry": "Au (∥ b)", "relative_intensity": 2, "raman_active": false, "kinetic_energy": "F 89%"}, {"frequency_cm-1": -143, "symmetry": "Bu (⊥ b)", "relative_intensity": 11, "raman_active": false, "kinetic_energy": "F 95%"}, {"frequency_cm-1": -70, "symmetry": "Bu (⊥ b)", "relative_intensity": 80, "raman_active": false, "kinetic_energy": "F 70%, Mo 16%"}, {"frequency_cm-1": 52, "symmetry": "Bg", "relative_intensity": null, "raman_active": true, "kinetic_energy": "F 78%, Mo 22%"}, {"frequency_cm-1": 102, "symmetry": "Ag", "relative_intensity": null, "raman_active": true, "kinetic_energy": "F 86%"}, {"frequency_cm-1": 104, "symmetry": "Au (∥ b)", "relative_intensity": 0, "raman_active": false, "kinetic_energy": "F 96%"}, {"frequency_cm-1": 128, "symmetry": "Au (∥ b)", "relative_intensity": 0, "raman_active": false, "kinetic_energy": "F 94%"}, {"frequency_cm-1": 130, "symmetry": "Bg", "relative_intensity": null, "raman_active": true, "kinetic_energy": "F 67%, Mo 33%"}, {"frequency_cm-1": 155, "symmetry": "Bu (⊥ b)", "relative_intensity": 2, "raman_active": false, "kinetic_energy": "F 73%, Mo 20%"}, {"frequency_cm-1": 171, "symmetry": "Bg", "relative_intensity": null, "raman_active": true, "kinetic_energy": "F 92%"}, {"frequency_cm-1": 176, "symmetry": "Ag", "relative_intensity": null, "raman_active": true, "kinetic_energy": "Mo 60%, F 40%"}, {"frequency_cm-1": 194, "symmetry": "Ag", "relative_intensity": null, "raman_active": true, "kinetic_energy": "F 88%"}, {"frequency_cm-1": 200, "symmetry": "Ag", "relative_intensity": null, "raman_active": true, "kinetic_energy": "F 95%"}, {"frequency_cm-1": 210, "symmetry": "Bg", "relative_intensity": null, "raman_active": true, "kinetic_energy": "F 89%"}, {"frequency_cm-1": 234, "symmetry": "Bu (⊥ b)", "relative_intensity": 29, "raman_active": false, "kinetic_energy": "F 52%, O 46%"}, {"frequency_cm-1": 294, "symmetry": "Bg", "relative_intensity": null, "raman_active": true, "kinetic_energy": "F 100%"}, {"frequency_cm-1": 298, "symmetry": "Au (∥ b)", "relative_intensity": 1, "raman_active": false, "kinetic_energy": "F 91%"}, {"frequency_cm-1": 355, "symmetry": "Bu (⊥ b)", "relative_intensity": 100, "raman_active": false, "kinetic_energy": "F 50%, O 32%, Mo 19%", "motion": "stretches Mo–F"}, {"frequency_cm-1": 367, "symmetry": "Ag", "relative_intensity": null, "raman_active": true, "kinetic_energy": "Mo 51%, F 49%", "motion": "stretches Mo–F"}, {"frequency_cm-1": 386, "symmetry": "Ag", "relative_intensity": null, "raman_active": true, "kinetic_energy": "F 74%, Mo 26%"}, {"frequency_cm-1": 404, "symmetry": "Au (∥ b)", "relative_intensity": 0, "raman_active": false, "kinetic_energy": "O 80%"}, {"frequency_cm-1": 437, "symmetry": "Bu (⊥ b)", "relative_intensity": 9, "raman_active": false, "kinetic_energy": "F 68%, O 19%", "motion": "stretches Mo–F"}, {"frequency_cm-1": 461, "symmetry": "Bu (⊥ b)", "relative_intensity": 21, "raman_active": false, "kinetic_energy": "F 68%, O 31%", "motion": "stretches Mo–O and Mo–F"}, {"frequency_cm-1": 479, "symmetry": "Ag", "relative_intensity": null, "raman_active": true, "kinetic_energy": "F 86%", "motion": "stretches Mo–F"}, {"frequency_cm-1": 517, "symmetry": "Bu (⊥ b)", "relative_intensity": 22, "raman_active": false, "kinetic_energy": "F 65%, O 27%", "motion": "stretches Mo–F"}, {"frequency_cm-1": 669, "symmetry": "Ag", "relative_intensity": null, "raman_active": true, "kinetic_energy": "F 95%", "motion": "stretches Mo–F"}, {"frequency_cm-1": 669, "symmetry": "Bg", "relative_intensity": null, "raman_active": true, "kinetic_energy": "F 74%, Mo 26%", "motion": "stretches Mo–F"}, {"frequency_cm-1": 679, "symmetry": "Au (∥ b)", "relative_intensity": 45, "raman_active": false, "kinetic_energy": "F 72%, Mo 27%", "motion": "stretches Mo–F"}, {"frequency_cm-1": 715, "symmetry": "Bu (⊥ b)", "relative_intensity": 15, "raman_active": false, "kinetic_energy": "F 76%", "motion": "stretches Mo–F"}, {"frequency_cm-1": 743, "symmetry": "Ag", "relative_intensity": null, "raman_active": true, "kinetic_energy": "F 86%", "motion": "stretches Mo–F"}]}}, "structure": {"cell": {"a": 5.839, "b": 8.698, "c": 6.43, "beta": 88.72}, "sites": [["Mo", "4i", 0.1187, 0, 0.2627], ["O", "2a", 0, 0, 0], ["F", "4i", 0.191, 0, 0.5762], ["F", "4i", 0.4207, 0, 0.1902], ["F", "8j", 0.0885, 0.2108, 0.2928]], "relaxed_in": "r²SCAN+U+rVV10 (U = 2.7 eV on Mo)", "starting_structure": "a calculated one from the Alexandria database"}, "ground_state": {"method": "r²SCAN+U+rVV10", "program": "dft", "energy_above_hull_meV_per_atom": 76, "magnetic_order": "ferromagnetic", "kind_of_order_is_decided_in_this_method": false}, "notes_on_the_results": {"notes": ["In r²SCAN+U+rVV10 (U = 2.7 eV on Mo), a Born charge on O is over +5 e in one direction, as in very few of our runs. So the electrons may be near an instability, and these values far off.", "The second strongest line, at 70i cm⁻¹, is 80% as strong as the strongest, so a small error could make them change places. No line or strength counts as a value, since the structure is unstable.", "The Born charges, as means over directions and each element's atoms, are 3.50 for Mo, 1.75 for O and −1.09 for F. A line's dipole needn't follow from the mean Born charges, since their principal values run from 1.01 to 4.95 for Mo, from −0.54 to 6.20 for O and from −4.36 to 0.42 for F.", "An imaginary frequency means that in r²SCAN+U+rVV10 the crystal would distort along that vibration. Moving the atoms along the vibration at 165i cm⁻¹ would lower the space group to C2.", "The remaining notes are on the crystal's structure and ground state.", "The magnetic order is undecided, since the lowest states are too close to rank with confidence.", "A U works against bonds between atoms of Mo or W, and favours moments in their place. In this crystal, atoms of Mo or W have moments, and their polyhedra share edges or faces. Not all such neighbours really bond. But if these do, their moments, their couplings and the gap may be false, and a form with shorter bonds may be more stable. An oxide may also seem much more stable than it is: of 36 with such moments, the U lowered the energy above the hull in 28, and by over 100 meV per atom in 11.", "The gap in r²SCAN+U+rVV10 may be too narrow, but a U on Mo or W can also open a gap in a crystal that is really a metal."]}, "run_times": {"this_property": ["r²SCAN+U+rVV10 finite-difference Γ-point phonons with their ground state (11 atoms, 144 k-points, spin-polarised): 4.1 min on 16 vCPUs (Intel Xeon).", "r²SCAN+U+rVV10 single point with Berry-phase polarisation, 21 runs (11 atoms, 294 k-points, spin-polarised): 5 to 48 s each on 16 vCPUs, summing to 9.4 min.", "HSE06 single point (11 atoms, 48 k-points, spin-polarised): 17 s on 16 vCPUs (AMD EPYC).", "HSE06 DFPT permittivity and Born charges with their ground state (11 atoms, 48 k-points, 192-point k-mesh for the field's response in a reduced basis, 1,440-point k-mesh for the sum of the electric susceptibility, 18-point k-mesh for the exact exchange in that response, spin-polarised): 65 min on 32 vCPUs (Intel Xeon).", "Together these used 38 vCPU-hours."]}}